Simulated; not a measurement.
{"defect": "Ga in place of Al", "place": "2.0 Å into the amorphous Al₂O₃ from interface 2, the lower cation-terminated (001) face of In₀.₅Ga₀.₅As under Al₂O₃", "stack": "Al₂O₃ on cation-terminated In₀.₅Ga₀.₅As(001)", "series": ["Ga on the Al site of amorphous Al₂O₃ in a stack of Al₂O₃ on cation-terminated In₀.₅Ga₀.₅As(001), by its depth at interface 2, the lower cation-terminated (001) face of In₀.₅Ga₀.₅As under Al₂O₃"], "model": "The clean cell has 262 atoms and is 11.8 × 11.7 Å in the plane. It repeats 19 Å of In₀.₅Ga₀.₅As and 13 Å of amorphous Al₂O₃, with no vacuum. The cell is a periodic stack of 19 Å of In₀.₅Ga₀.₅As(001), at its own r²SCAN lattice in the plane, and 13 Å of amorphous Al₂O₃, of about 3.2 g/cm³. The alloy is ordered, with In and Ga in alternate planes that are normal to the interface. The channel's two faces have 19 In–O, 14 Ga–O and 2 Ga–H bonds. The film has just enough oxygen to close every shell. The learned potentials NEP89 and PET-MAD melted the film and cooled it over about 140 ps, with restraints that kept the faces' chosen bonds, the layers and a small dipole, and kept it from crystallising. It was chosen from several such quenches for a clean gap and a weak field in the channel, in r²SCAN. r²SCAN made and undid 12 defects in it, to let it settle, and relaxed its atoms and its period. A real interface has many local structures, and this is only one model. The disorder of so small a cell leaves a built-in field of about 0.5 V/nm in the film, in HSE06, which shifts its levels with depth.", "method": "Plane-wave PAW DFT in our DFT code, with waves that fade out about a cutoff of 510 eV and end at 561, the one k-point (¼, ¼, ¼) and 0.01 eV of Gaussian smearing. The meta-GGA r²SCAN and the screened hybrid HSE06 each relaxed all the atoms, at a fixed lattice. The learned potential PET-MAD, which knows no charge, relaxed 48 starts near this site and proposed 18 forms. Rough neutral single points, and then the relaxed states' orbitals, suggested which charges could be stable with the Fermi level between about -1.6 and 2.5 eV on HSE06's scale below. No charge past ±4 was tried, nor past ±2 in a cell that differs from the clean one only by an O atom or an added H. r²SCAN relaxed the likeliest forms, and some that were built by rule, with the charge 0 or −1. In each charge that it held, it also relaxed any new form among the lowest two that another learned potential found from those forms and 32 or more distortions. That search had two rounds, whose starts and forms are counted together, repeats included. The second had more and other distortions, and handed up to twice as many forms to r²SCAN. HSE06 relaxed the lowest of them and further starts, with the charge 0 or −1. Each charge's lowest state was then solved again, in every functional, with a free spin and a search for lower electronic states. A charge counts only if it stays at the defect. Its periodic images are removed by this study's own solution of Komsa and Pasquarello's model, with a Gaussian charge and a fitted dipole between layers of calculated permittivity, lined up at the far atoms. As a check, HSE06 relaxed each state again in a cell of twice the area, without that search. A layer's band edges are calculated apart, in the same functional on a k-mesh, and lined up by the potential at its inner atoms. They are the bulk material's, and lack a thin layer's confinement, though a monolayer's are those of the lone sheet. A crystal's have r²SCAN's shift from spin–orbit coupling, which nothing else has, and a glass's lie in the tails of its bands. No energy has vibrations or temperature.", "known_errors": "Against 10 measured levels of dangling bonds at Si and SiC under SiO₂, HSE06 was 0.58 eV off on average (28% of the gap). That failed our check, as it did no better between like cases than predicting no change. On Si its +1/0 levels were on average 0.31 eV too low (28%), and its 0/−1 levels 0.13 eV too high (12%). On SiC those of a C adatom over a second-layer C, which may not be the measured centre, were 2.01 eV too high (62%). Against 46 measured levels of main-group defects in bulk crystals, placed in the middle of such stacks' channels, HSE06 gave a value for 43, and was 0.13 eV off on average (7% of the gap). That missed our marks, but beat predicting no change between like cases. Against 24 measured levels of transition metals placed likewise, HSE06 was 0.18 eV off on average (13% of the gap). That passed our check. Against 9 measured levels in insulators, which are less surely assigned, HSE06 gave a value for 7, and was 0.54 eV off on average (8% of the insulator's calculated gap), mostly too low. That missed our marks, but beat predicting no change between like cases. Against 36 measured valence offsets at insulators, HSE06 was 0.73 eV off on average (36% of their size), mostly too low. That missed our marks, but beat predicting no change between like cases. HSE06's isotropic hyperfine couplings were a median of 22% from 9 measured ones. That missed our marks, but beat predicting no change between like cases. This stack's HSE06 barrier for holes from In₀.₅Ga₀.₅As into amorphous Al₂O₃, as a mean over its interfaces, is 0.50 eV (19%) under one laboratory's measurement. This stack's HSE06 barrier for electrons from the valence edge of In₀.₅Ga₀.₅As into amorphous Al₂O₃, as a mean over its interfaces, is 0.08 eV (2%) under the median of 2 laboratories' measurements. A 4×4 k-mesh moved r²SCAN's formation energies of seven defects by up to 0.03 eV (about 1%) in a stack on Si that is 12 Å wide, and a Si vacancy's by 0.18 eV (about 5%) in one of 11 Å. The search for forms had one round unless the method says two, and it can miss a lower one, above all in a glass. After one round, a harder search put some charge over 0.1 eV lower in r²SCAN in 18 of 70 random defects, by 0.55 eV on average (19% of those formation energies) and up to 1.3. After two, a third round did so in 8 of 50 others, by 0.47 eV on average (23% of those formation energies) and up to 1.0. A state with fewer than two unpaired electrons had our DFT code's light search for lower electronic states, and its standard one lowered none of 180 such states. In 139 defects, VASP's r²SCAN levels on the same structures differed by 0.02 eV on average (0.8% of the first layer's HSE06 gap).", "notes": ["In charge 0 the atoms ended in different forms in HSE06 and r²SCAN, so part of their difference is one of structure.", "None of the other charges that were tried gave HSE06 a deep level in that range. This cell can't show a shallow level.", "The defect may have further levels in its own layer's wider gap, since a charge whose orbital lies in the bands of In₀.₅Ga₀.₅As can't be kept on it here."], "conventions": "Edges, levels and orbitals count from each functional's own valence edge of In₀.₅Ga₀.₅As, where that layer comes nearest to the defect. A formation energy has the Fermi level there, and exchanges atoms with α-Ga and fcc Al. A solid element has its r²SCAN structure, a dense k-mesh, and no spin unless it's Cr, Mn, Fe, Co or Ni. A hybrid's energy for a metal is a doubtful zero, as the program often warned there of an unstable state, and its search lowered Co and Ni by 0.1 to 0.3 eV an atom. Atoms keep their numbers in the clean stack. The near atoms' places count from the defect's centre, with z across the layers. Each is at its periodic image nearest that, so a bond may cross the cell's edge. An IAO charge is an atom's charge in our DFT code's intrinsic atomic orbitals.", "the_site_in_the_clean_stack_in_HSE06": {"atoms": [{"atom": "Al213", "bonds_angstrom": ["O 1.761", "O 1.803", "O 1.857", "O 1.866"], "bond_angles_degrees": [96.7, 98.8, 100.9, 103.9, 117.7, 132.5], "iao_charge": 1.33}]}, "band_edges_eV": {"HSE06": {"In₀.₅Ga₀.₅As": {"valence": 0.0, "conduction": 0.52}, "amorphous Al₂O₃": {"valence": -2.02, "conduction": 3.42}}, "HISS": {"In₀.₅Ga₀.₅As": {"valence": 0.0, "conduction": 0.84}, "amorphous Al₂O₃": {"valence": -2.5, "conduction": 4.0}}, "TASK": {"In₀.₅Ga₀.₅As": {"valence": 0.0, "conduction": 0.83}, "amorphous Al₂O₃": {"valence": -1.55, "conduction": 4.57}}, "r²SCAN": {"In₀.₅Ga₀.₅As": {"valence": 0.0, "conduction": 0.19}, "amorphous Al₂O₃": {"valence": -1.41, "conduction": 2.97}}, "G₀W₀ from HSE06, in the bulk crystal, on HSE06's scale, with no like correction to the defect's levels": {"known_error": "G₀W₀'s edges aren't shown to be better than the hybrids'. It has no vertex terms or vibrations, its gap of Si is 1.41 eV, or 26% over the 1.12 measured at room temperature, and a start from r²SCAN made seven crystals' gaps 6 to 15% narrower.", "In₀.₅Ga₀.₅As": {"valence": -0.53, "conduction": 0.14}}}, "lowest held charges as the Fermi level rises through the gap of In₀.₅Ga₀.₅As": {"HSE06": ["0"], "HISS": ["0"], "TASK": ["0"], "r²SCAN": ["0"]}, "charge_states": [{"charge": "0", "in_HSE06": {"net_spin_moment_mu_B": 0, "atoms": [{"atom": "Ga263", "bonds_angstrom": {"O126": 1.776, "O260": 1.852, "O201": 1.891, "O165": 1.899}, "bond_angles_degrees": [81.9, 104.9, 107.3, 111.7, 115.8, 129.1], "iao_charge": 1.14}, {"atom": "O126", "bonds_angstrom": {"Ga263": 1.776, "Ga6": 1.842}, "bond_angles_degrees": [121.1], "iao_charge": -0.79, "iao_charge_in_the_clean_stack": -0.82}, {"atom": "Al197", "bonds_angstrom": {"O118": 1.72, "O121": 1.774, "O249": 1.805, "O227": 1.841}, "bond_angles_degrees": [97.6, 102.8, 108.3, 112.0, 112.6, 122.5], "iao_charge": 1.33, "iao_charge_in_the_clean_stack": 1.3}, {"atom": "O249", "bonds_angstrom": {"Al197": 1.805, "Al142": 1.828, "Al148": 1.855}, "bond_angles_degrees": [98.9, 115.7, 144.1], "iao_charge": -0.91, "iao_charge_in_the_clean_stack": -0.92}, {"atom": "Al258", "bonds_angstrom": {"O121": 1.755, "O236": 1.764, "O262": 1.786, "O156": 1.792}, "bond_angles_degrees": [87.0, 103.8, 107.7, 109.5, 119.5, 127.2], "iao_charge": 1.34, "iao_charge_in_the_clean_stack": 1.31}], "new_bonds_angstrom": {"O126–Ga263": 1.78, "Al161–O251": 1.95, "O165–Ga263": 1.9, "Al190–O228": 2.13, "Al197–O249": 1.81, "O201–Ga263": 1.89, "O260–Ga263": 1.85}, "broken_bonds_angstrom": {"O126–Al197": 3.49, "O249–Al258": 2.63}, "largest_move_of_a_host_atom_angstrom": {"within 5 Å": 1.24, "beyond": 0.67}, "included_correction_for_periodic_images_eV": -0.01, "near_atoms_angstrom": {"Ga263": [0.0, 0.0, 0.0], "O126": [0.39, 0.7, 1.59], "O260": [-0.88, -1.58, -0.4], "O201": [1.35, 0.15, -1.32], "O165": [-1.59, 0.75, -0.73], "Al242": [-1.76, -0.73, -1.91], "Al157": [1.38, 1.74, -2.16], "Ga6": [-0.77, 1.85], "O227": [1.89, 2.52, -0.55], "Al220": [-2.01, -2.48, 0.61], "Al135": [-2.31, 2.33, -0.45], "O158": [-0.43, -1.46, -2.96], "Al179": [2.33, -0.94, -2.31], "O251": [2.68, -2.35, 0.35], "O129": [0.07, 1.45, -3.36], "In1": [2.68, -1.2, 2.18], "O117": [-1.97, 2.84, 1.25], "O121": [3.63, 0.16, 0.67], "Al197": [3.4, 1.88, 0.29], "O156": [4.03, -0.6, -2.06], "Al258": [4.78, -0.56, -0.43], "O118": [3.8, 2.8, 1.68], "O249": [4.66, 2.0, -1.01], "O262": [-5.39, -0.02, -0.75], "Al142": [-5.45, 1.61, -1.42], "Al148": [4.31, 3.22, -2.36], "O236": [5.47, -2.15, -0.06]}}, "change of HSE06's formation energy in a cell of twice the area, eV": -0.06, "higher_forms_without_the_electronic_search": {"HSE06": [{"eV_higher": 0.05, "net_spin_moment_mu_B": 0, "new_bonds_angstrom": {"O126–Ga263": 1.82, "Al197–O249": 1.81, "O201–Ga263": 1.89, "O251–Ga263": 1.96, "O260–Ga263": 1.84}, "broken_bonds_angstrom": {"O126–Al197": 3.44, "O249–Al258": 2.51}}], "r²SCAN": [{"eV_higher": 0.21, "net_spin_moment_mu_B": 0, "new_bonds_angstrom": {"O126–Ga263": 1.94, "O201–Ga263": 1.88, "O251–Ga263": 1.96, "O260–Ga263": 1.84}}, {"eV_higher": 0.45, "net_spin_moment_mu_B": 0, "new_bonds_angstrom": {"O126–Ga263": 1.86, "Al161–O251": 1.94, "O165–Ga263": 1.88, "O201–Ga263": 1.87, "O260–Ga263": 1.82}}]}}], "to_add_to_HSE06's_formation_energies_eV": {"with Al from amorphous Al₂O₃ that is in equilibrium with the element O": -7.49}, "charges_tried_and_not_held": {"HSE06": {"−1": "an electron lay in the stack's own empty states, wholly or in part"}, "r²SCAN": {"−1": "an electron lay in the stack's own empty states, wholly or in part"}}, "agreement_of_the_functionals": {"formation_energies_of_one_sign": "1 of 1"}, "run_times": ["r²SCAN relaxation in our DFT code, 4 runs (262 atoms): 176 to 396 s each on 16 vCPUs (AMD EPYC, Intel Xeon).", "search of the defect's forms with the learned potential PET-MAD, 2 runs (262 atoms): 182 to 255 s each on 16 vCPUs (AMD EPYC, Intel Xeon).", "r²SCAN single point with a search for lower states in our DFT code (262 atoms): 114 s on 32 vCPUs (AMD EPYC).", "r²SCAN rough single points on the proposed forms in our DFT code, 6 runs (262 atoms): 51 to 444 s each on 16 vCPUs (AMD EPYC, AMD EPYC 9755, Intel Xeon, Intel Xeon Platinum 8375C).", "r²SCAN relaxation in our DFT code, 6 runs (262 atoms): 14 to 23 s each on one H100.", "relaxations with a learned potential, and not DFT, 2 runs (262 atoms): 8 to 16 s each on one shared H100.", "r²SCAN single point with a search for lower states in our DFT code (262 atoms): 15 s on one H100.", "HSE06 relaxation in our DFT code (262 atoms): 330 s on 32 vCPUs (AMD EPYC).", "HSE06 single point with a search for lower states in our DFT code (262 atoms): 55 s on one H200.", "HSE06 relaxation in our DFT code, 4 runs (262 to 524 atoms): 21 to 60 s each on one H100.", "HSE06 single point with a search for lower states in our DFT code (262 atoms): 55 s on one H100.", "HISS single point with a search for lower states in our DFT code, 2 runs (262 atoms): 70 to 74 s each on one H100.", "TASK single point with a search for lower states in our DFT code (262 atoms): 16 s on one H100.", "TASK single point with a search for lower states in our DFT code (262 atoms): 143 s on 32 vCPUs (AMD EPYC).", "HSE06 relaxation in our DFT code (524 atoms): 81 s on one H200."]}